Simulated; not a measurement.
{"series": "MoO*, on the clean faces of conductors", "what_changes": "the face", "about": "These values are gathered from the members' own records, and the series may have further members that aren't given here. A pair of members is compared in the methods that have both. The methods disagree on it if two put it in opposite orders, each by more than any stated margin, and it's otherwise too close to tell if one is within that margin. Signs are counted likewise. A percentage is null where the mean size is within the margin. Agreement between methods doesn't show that they're right.", "quantities": [{"quantity": "the energy of Mo(solid) + H2O(g) → MoO* + H2(g), in eV", "methods_and_checks": ["Plane-wave PAW DFT. rev-vdW-DF2 made the structures and vibrations, from starts that learned potentials proposed, and r²SCAN+rVV10, optB88-vdW and RPBE are single points on those structures. optB88-vdW is close kin to rev-vdW-DF2, so their agreement shows little, and RPBE has no dispersion, so it binds large fragments too weakly. A star marks what is adsorbed. Each fragment is alone in its cell on a clean face, where a film that grows is crowded and rough. Energies are electronic, with no zero-point energy unless they say so. Against 9 binding energies of H, O and small molecules on Ru, Rh and Ir, derived from measurements, the mean absolute error was 0.33 eV (29% of the mean size) in rev-vdW-DF2, 0.49 (43%) in r²SCAN+rVV10, 0.33 (29%) in optB88-vdW and 0.29 (25%) in RPBE. In rev-vdW-DF2, all of them were too strong. RPBE's error is mostly that of NH₃ and two alkanes, which it binds too weakly or not at all. In rev-vdW-DF2, 7 differences between them of over 0.2 eV (0.61 on average) were 25% off, and 100% had the right sign. So rev-vdW-DF2 missed our pass mark (0.2 eV and 25%, with differences under 50% off and 85% right in sign). Trends between faces are barely tested. No measured case had a halogen, a precursor or a large ligand, or was on Mo or a compound. In all 26 whole reactions that were checked against tabulated enthalpies (of metal halides, carbonyls and RuO₄), all four methods put the way from the gaseous precursor to the film too far uphill, by a mean 1.6 to 1.9 eV a molecule (47% to 57% of the mean size). Their spread doesn't show this error, and how it's shared among the steps is unknown."], "members": [{"member": "Mo(110)", "rev-vdW-DF2": -0.24, "r²SCAN+rVV10": -0.28, "optB88-vdW": -0.41, "RPBE": 0.12}, {"member": "Mo(111)", "rev-vdW-DF2": -1.32, "r²SCAN+rVV10": -1.36, "optB88-vdW": -1.41, "RPBE": -1.12}, {"member": "Mo(321)", "rev-vdW-DF2": -1.48, "r²SCAN+rVV10": -1.58, "optB88-vdW": -1.58, "RPBE": -1.15}, {"member": "Mo₃Si(110)", "rev-vdW-DF2": -0.09, "r²SCAN+rVV10": 0.0, "optB88-vdW": -0.2, "RPBE": 0.11}, {"member": "Mo₅Si₃(110)", "rev-vdW-DF2": 0.23, "r²SCAN+rVV10": 0.28, "optB88-vdW": 0.12, "RPBE": 0.17}, {"member": "hexagonal MoSi₂(10-11)", "rev-vdW-DF2": -0.4, "r²SCAN+rVV10": -0.37, "optB88-vdW": -0.61, "RPBE": -0.01}, {"member": "tetragonal MoSi₂(110)", "rev-vdW-DF2": 0.7, "r²SCAN+rVV10": 0.8, "optB88-vdW": 0.54, "RPBE": 0.93}, {"member": "tetragonal MoSi₂(112)", "rev-vdW-DF2": -0.62, "r²SCAN+rVV10": -0.74, "optB88-vdW": -0.71, "RPBE": -0.55}, {"member": "β-Mo₂N(001)", "rev-vdW-DF2": 0.34, "r²SCAN+rVV10": 0.46, "optB88-vdW": 0.19, "RPBE": 0.75}], "agreement": {"margin": 0.05, "all methods but RPBE": {"on_each_member's_sign": {"agree": 8, "disagree": 0, "too_close_to_tell": 1}, "on_each_pair's_order": {"agree": 36, "disagree": 0}}, "all methods": {"on_each_member's_sign": {"agree": 6, "disagree": 2, "too_close_to_tell": 1}, "on_each_pair's_order": {"agree": 33, "disagree": 0, "too_close_to_tell": 3}}, "r²SCAN+rVV10 against rev-vdW-DF2": {"on_each_member's_sign": {"agree": 8, "disagree": 0, "too_close_to_tell": 1}, "on_each_pair's_order": {"agree": 36, "disagree": 0}, "mean_difference": 0.01, "mean_absolute_difference_as_percent_of_the_mean_size": 12.7, "mean_absolute_difference_in_changes_between_members_as_percent_of_their_mean_size": 12.2}, "optB88-vdW against rev-vdW-DF2": {"on_each_member's_sign": {"agree": 9, "disagree": 0}, "on_each_pair's_order": {"agree": 36, "disagree": 0}, "mean_difference": -0.132, "mean_absolute_difference_as_percent_of_the_mean_size": 22.0, "mean_absolute_difference_in_changes_between_members_as_percent_of_their_mean_size": 5.6}, "RPBE against rev-vdW-DF2": {"on_each_member's_sign": {"agree": 6, "disagree": 2, "too_close_to_tell": 1}, "on_each_pair's_order": {"agree": 33, "disagree": 0, "too_close_to_tell": 3}, "mean_difference": 0.237, "mean_absolute_difference_as_percent_of_the_mean_size": 41.5, "mean_absolute_difference_in_changes_between_members_as_percent_of_their_mean_size": 20.9}}}]}